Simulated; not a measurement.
{"formula": "Sr3Se2S", "space_group": "P-3m1", "property": "infrared spectrum", "method": {"name": "r²SCAN+rVV10, from the harmonic vibrations at Γ and the Born charges, with the response to a field in r²SCAN", "program": "dft", "known_error": "In our tests of r²SCAN on 200 measured infrared and Raman lines of 41 crystals, half of the frequencies were within 1.6% and nine in ten within 7%, soft ones worst, but no intensity was compared with a measurement."}, "notes": ["By symmetry, the optical modes are 2A1g + 2Eg, seen in Raman spectra alone; and 3A2u + 3Eu, seen in infrared spectra alone.", "Only a few kinds of bond are examined in naming a mode's motion, so it may also stretch others.", "The lines are at their harmonic, transverse frequencies. Stability away from Γ wasn't calculated. Intensities are areas, averaged over directions and for a mole of the formula as it's written. A relative one has the largest as 100, and is null where symmetry forbids the line. Brackets give the direction of the field that is absorbed. Only the main shares of the kinetic energy are given.", "The remaining notes are on the crystal's structure and ground state.", "The gap in r²SCAN+rVV10 is typically 20 to 30% too narrow, by our tests."], "caution": "Some of these results are doubtful; see the notes after them.", "values": {"infrared_active_lines": 6, "strongest_line_cm-1": 183, "its_intensity_km_per_mol": 544, "total_intensity_km_per_mol": 1490, "highest_polar_longitudinal_frequency_cm-1": 265, "lines": [{"frequency_cm-1": 82, "symmetry": "Eg", "relative_intensity": null, "raman_active": true, "kinetic_energy": "Sr 64%, Se 36%"}, {"frequency_cm-1": 89, "symmetry": "Eu (⊥ c)", "relative_intensity": 0, "raman_active": false, "kinetic_energy": "Sr 84%"}, {"frequency_cm-1": 120, "symmetry": "A1g", "relative_intensity": null, "raman_active": true, "kinetic_energy": "Se 59%, Sr 41%"}, {"frequency_cm-1": 131, "symmetry": "A2u (∥ c)", "relative_intensity": 13, "raman_active": false, "kinetic_energy": "Sr 61%, Se 33%"}, {"frequency_cm-1": 132, "symmetry": "Eg", "relative_intensity": null, "raman_active": true, "kinetic_energy": "Se 64%, Sr 36%", "motion": "stretches Sr–Se"}, {"frequency_cm-1": 140, "symmetry": "Eu (⊥ c)", "relative_intensity": 81, "raman_active": false, "kinetic_energy": "Se 57%, Sr 42%", "motion": "stretches Sr–Se"}, {"frequency_cm-1": 156, "symmetry": "A2u (∥ c)", "relative_intensity": 61, "raman_active": false, "kinetic_energy": "Sr 59%, Se 26%, S 16%", "motion": "stretches Sr–Se"}, {"frequency_cm-1": 183, "symmetry": "Eu (⊥ c)", "relative_intensity": 100, "raman_active": false, "kinetic_energy": "S 84%, Sr 16%", "motion": "stretches Sr–S"}, {"frequency_cm-1": 194, "symmetry": "A1g", "relative_intensity": null, "raman_active": true, "kinetic_energy": "Sr 59%, Se 41%", "motion": "stretches Sr–Se"}, {"frequency_cm-1": 239, "symmetry": "A2u (∥ c)", "relative_intensity": 18, "raman_active": false, "kinetic_energy": "S 71%, Sr 22%", "motion": "stretches Sr–S"}]}, "structure": {"cell": {"a": 4.359, "c": 10.686}, "sites": [["Sr", "1a", 0, 0, 0], ["Sr", "2d", "1/3", "2/3", 0.3406], ["Se", "2d", "1/3", "2/3", 0.8297], ["S", "1b", 0, 0, 0.5]], "relaxed_in": "r²SCAN+rVV10", "starting_structure": "a calculated one from the Open Quantum Materials Database"}, "ground_state": {"method": "r²SCAN+rVV10", "program": "dft", "energy_above_hull_meV_per_atom": 5, "magnetic_order": "none"}, "notes_on_the_results": {"notes": ["The second strongest line, at 140 cm⁻¹, is 81% as strong as the strongest, so a small error could make them change places.", "The Born charges, as means over directions and each element's atoms, are 2.35 for Sr, −2.31 for Se and −2.44 for S."]}, "run_times": {"this_property": ["r²SCAN+rVV10 finite-difference Γ-point phonons with their ground state (6 atoms, 81 k-points): 15 s on 16 vCPUs (AMD EPYC).", "r²SCAN DFPT permittivity and Born charges with their ground state (6 atoms, 81 k-points, further k-points of its own for the field's response): 27 s on 4 vCPUs (AMD EPYC).", "Together these used 5.8 vCPU-minutes."]}}